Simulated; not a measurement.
{"formula": "SiO2", "space_group": "P3_221", "property": "a dopant's or impurity's charge states, levels and formation energy", "of": {"defect": "Mg on Si's site"}, "series": ["Guests on Si's site in SiO2 (P3_221)", "Mg on Si's site in different crystals"], "results": {"r²SCAN": {"method": {"name": "r²SCAN supercell at one k-point, searched from several starting structures in PBEsol, corrected for its size, and set against HSE06's band edges", "program": "VASP 6.6.1 for the supercells and the alignment of the band edges, and our DFT code for the host's permittivities, gap in HSE06 and competing phases, with our own scripts for the search, the relaxations and the size correction", "known_error": "As it's run here, against 16 measured levels of s and p elements on a site (12 in Si or Ge), this method was 0.09 eV off on average, or 7% of the gap (34% at worst), where guessing mid-gap is 31% off. That passed our mark. It gave no value for 2 more. The tests of the method as it's run here weren't blind: the calculation, and our rules for which values count, were refined after results on those cases had been seen, though nothing was fitted to them. Formation energies were checked only for 8 interstitial 3d metals in Si, and were 0.43 eV (16%) from measured ones on average, and mostly too low.", "formation_energies": "They are VASP's, and aren't shifted to our DFT code's, since no repeat in that code gave one. Only one of the host's elements is set by our DFT code's formation energy of the host. VASP's PAW files here are lighter, and on 247 binary compounds such files' formation energies differed from our DFT code's by 2% on average, but by up to 0.6 eV an ion in oxides."}, "values": {"stable_charges": null, "transition_levels": null, "formation_energy_with_fermi_level_at_valence_band_top_eV": null, "formation_energy_with_fermi_level_in_mid_gap_eV": null}}, "HSE06": {"method": {"name": "HSE06 supercell at one k-point, with the atoms relaxed from where r²SCAN left them after a search in PBEsol, and also from where the other hybrid did, and corrected for its size", "program": "Our DFT code, after the semilocal runs in VASP 6.6.1, with our own scripts for the search, the relaxations and the size correction", "known_error": "As it's run here, against 18 measured levels of s and p elements on a site (13 in Si or Ge), this method was 0.08 eV off on average, or 9% of the gap (36% at worst), and mostly too high, where guessing mid-gap is 32% off. That passed our mark. The tests of the method as it's run here weren't blind: the calculation, and our rules for which values count, were refined after results on those cases had been seen, though nothing was fitted to them."}, "values": {"stable_charges": null, "transition_levels": null}}, "DD-RSH-CAM": {"method": {"name": "DD-RSH-CAM supercell at one k-point, with the atoms relaxed from where r²SCAN left them after a search in PBEsol, and also from where the other hybrid did, and corrected for its size", "program": "Our DFT code, after the semilocal runs in VASP 6.6.1, with our own scripts for the search, the relaxations and the size correction", "known_error": "As it's run here, against 16 measured levels of s and p elements on a site (13 in Si or Ge), this method was 0.10 eV off on average, or 10% of the gap (42% at worst), and mostly too high, where guessing mid-gap is 31% off. That passed our mark. It gave no value for 2 more. The tests of the method as it's run here weren't blind: the calculation, and our rules for which values count, were refined after results on those cases had been seen, though nothing was fitted to them."}, "values": {"stable_charges": null, "transition_levels": null}}}, "agreement": "No functional gave this defect settled charges or levels, so there are none to compare.", "explaining_quantities": {"about": "These are for the first supercell, and the charges that came out stable, except those whose energy is only an estimate. Each functional relaxes from the last one's structure, and stops once it's predicted to gain under 8 meV more (16 in r²SCAN, after its first step), so distances may be a few hundredths of an Å off its own minimum, or still the last one's. One k-point can split bonds that should be equal, by as much as 6% for a soft centre in a narrow gap, and so a splitting of that size doesn't show a real distortion. A guest's move off its site may be false too. Orbitals are Kohn–Sham ones at the supercell's one k-point, which misses the band edges, and count from that functional's own valence-band top with no correction for the cell's charge, so they aren't transition levels. The nearest atoms needn't all be bonded.", "host_band_edges_on_r²SCAN's_structure_with_the_mean_potentials_aligned": {"r²SCAN": {"valence_band_top_eV": 0.0, "conduction_band_bottom_eV": 6.6}, "HSE06": {"valence_band_top_eV": -0.89, "conduction_band_bottom_eV": 6.9}}, "r²SCAN": {"moments_and_shares": "within VASP's atomic spheres", "nearest_atoms_of_the_replaced_atom_Å": {"O": [1.61, 1.61, 1.62, 1.62]}, "by_charge": {"+3": {"is_settled": false, "nearest_atoms_Å": {"O": [1.92, 2.0, 2.02, 2.05]}, "guest_off_its_site_Å": 2.28, "largest_move_of_a_host_atom_Å": 2.0, "the_cell's_moment_μB": 1, "moment_on_the_guest_μB": 0.0, "highest_filled_orbital": {"eV": 0.37, "percent_on_the_guest": 0}, "lowest_empty_orbital": {"eV": 1.05, "percent_on_the_guest": 0}}, "-1": {"is_settled": false, "nearest_atoms_Å": {"O": [1.84, 1.85, 1.87, 2.04]}, "guest_off_its_site_Å": 0.36, "largest_move_of_a_host_atom_Å": 0.52, "percent_of_the_trapped_carrier_on_the_guest": 0}, "-2": {"is_settled": false, "nearest_atoms_Å": {"O": [1.89, 1.89, 1.9, 1.9]}, "guest_off_its_site_Å": 0.19, "largest_move_of_a_host_atom_Å": 0.46, "the_cell's_moment_μB": 0, "highest_filled_orbital": {"eV": 1.6, "percent_on_the_guest": 0}, "lowest_empty_orbital": {"eV": 7.27, "percent_on_the_guest": 0}}}}, "HSE06": {"moments_and_shares": "Hirshfeld's and Voronoi's, in our DFT code", "nearest_atoms_of_the_replaced_atom_Å": {"O": [1.61, 1.61, 1.61, 1.61]}, "by_charge": {"+3": {"is_settled": false, "nearest_atoms_Å": {"O": [1.96, 1.98, 2.02, 2.03]}, "guest_off_its_site_Å": 2.26, "largest_move_of_a_host_atom_Å": 2.03, "the_cell's_moment_μB": 1, "moment_on_the_guest_μB": 0.01, "highest_filled_orbital": {"eV": 0.79, "percent_on_the_guest": 1}, "lowest_empty_orbital": {"eV": 2.5, "percent_on_the_guest": 1}}, "+1": {"is_settled": false, "nearest_atoms_Å": {"O": [1.88, 1.88, 1.94, 1.94]}, "guest_off_its_site_Å": 0.24, "largest_move_of_a_host_atom_Å": 0.51, "the_cell's_moment_μB": 3, "moment_on_the_guest_μB": 0.04, "highest_filled_orbital": {"eV": 0.72, "percent_on_the_guest": 2}, "lowest_empty_orbital": {"eV": 1.76, "percent_on_the_guest": 1}}, "-1": {"is_settled": false, "nearest_atoms_Å": {"O": [1.84, 1.84, 1.88, 2.03]}, "guest_off_its_site_Å": 0.37, "largest_move_of_a_host_atom_Å": 0.52, "the_cell's_moment_μB": 1, "moment_on_the_guest_μB": 0.01, "highest_filled_orbital": {"eV": 1.16, "percent_on_the_guest": 1}, "lowest_empty_orbital": {"eV": 2.54, "percent_on_the_guest": 1}}, "-2": {"is_settled": false, "nearest_atoms_Å": {"O": [1.88, 1.88, 1.9, 1.9]}, "guest_off_its_site_Å": 0.19, "largest_move_of_a_host_atom_Å": 0.46, "the_cell's_moment_μB": 0, "highest_filled_orbital": {"eV": 1.6, "percent_on_the_guest": 1}, "lowest_empty_orbital": {"eV": 8.48, "percent_on_the_guest": 0}}}}, "DD-RSH-CAM": {"moments_and_shares": "Hirshfeld's and Voronoi's, in our DFT code", "nearest_atoms_of_the_replaced_atom_Å": {"O": [1.59, 1.59, 1.59, 1.59]}, "by_charge": {"+3": {"is_settled": false, "nearest_atoms_Å": {"O": [1.92, 1.97, 1.99, 2.01]}, "guest_off_its_site_Å": 2.25, "largest_move_of_a_host_atom_Å": 2.12, "the_cell's_moment_μB": 1, "moment_on_the_guest_μB": 0.01, "highest_filled_orbital": {"eV": 0.78, "percent_on_the_guest": 1}, "lowest_empty_orbital": {"eV": 6.82, "percent_on_the_guest": 2}}, "+1": {"is_settled": false, "nearest_atoms_Å": {"O": [1.78, 1.93, 1.94, 1.96]}, "guest_off_its_site_Å": 0.18, "largest_move_of_a_host_atom_Å": 0.5, "the_cell's_moment_μB": 3, "moment_on_the_guest_μB": 0.05, "highest_filled_orbital": {"eV": 0.76, "percent_on_the_guest": 2}, "lowest_empty_orbital": {"eV": 6.04, "percent_on_the_guest": 3}}, "-1": {"is_settled": false, "nearest_atoms_Å": {"O": [1.82, 1.82, 1.84, 2.06]}, "guest_off_its_site_Å": 0.39, "largest_move_of_a_host_atom_Å": 0.54, "the_cell's_moment_μB": 1, "moment_on_the_guest_μB": 0.01, "highest_filled_orbital": {"eV": 1.28, "percent_on_the_guest": 1}, "lowest_empty_orbital": {"eV": 7.04, "percent_on_the_guest": 1}}, "-2": {"is_settled": false, "nearest_atoms_Å": {"O": [1.86, 1.86, 1.88, 1.88]}, "guest_off_its_site_Å": 0.19, "largest_move_of_a_host_atom_Å": 0.48, "the_cell's_moment_μB": 0, "highest_filled_orbital": {"eV": 1.79, "percent_on_the_guest": 1}, "lowest_empty_orbital": {"eV": 11.64, "percent_on_the_guest": 0}}}}}, "structure": {"host": {"relaxed_in": "r²SCAN", "relaxed_by": "our DFT code", "cell": {"a": 4.92, "c": 5.416}, "sites": [["Si", "3a", 0.4689, 0, "2/3"], ["O", "6c", 0.1439, 0.7308, 0.5489]], "starting_structure": "a measured one from the Crystallography Open Database"}, "defect_in_r²SCAN": {"supercell_vectors_Å": [[-4.92, -8.521, 0.0], [-9.839, 0.0, 0.0], [0.0, 0.0, -10.832]], "the_16_nearest_atoms_from_the_guest_by_charge_Å": {"+3, not settled": [["O", -1.42, 0.62, -1.14], ["O", -1.2, -0.6, 1.48], ["O", 1.61, -1.12, -0.48], ["O", 1.62, 0.98, 0.81], ["Si", 2.74, -0.06, 0.15], ["Si", -1.0, 2.07, -1.73], ["O", -2.69, -0.3, 1.25], ["O", 0.5, 1.8, -2.34], ["O", -2.78, 0.98, 0.89], ["Si", -0.78, -2.15, 2.13], ["O", -0.88, 3.04, -0.44], ["O", 0.68, -1.71, 2.62], ["O", 0.44, -1.76, -2.67], ["Si", 1.55, -2.31, -1.65], ["Si", 1.68, 2.19, 1.96], ["O", -0.65, -3.23, 0.95]], "-1, not settled": [["O", -0.95, -1.39, -0.76], ["O", -0.93, 1.55, 0.38], ["O", 1.34, -0.38, 1.25], ["O", 1.29, 0.53, -1.49], ["Si", -0.76, 2.46, 1.64], ["Si", 1.82, -1.81, 1.7], ["Si", -0.76, -2.38, -1.94], ["O", -1.62, -1.81, 2.26], ["Si", 1.83, 2.01, -1.98], ["O", 1.83, -2.88, 0.46], ["O", 0.74, 2.58, 2.27], ["O", -1.67, 1.87, -2.54], ["O", 1.85, 2.99, -0.72], ["O", 0.75, -2.53, -2.55], ["O", -3.61, -0.65, 1.01], ["O", -1.65, 1.94, 2.92]], "-2, not settled": [["O", -1.08, -1.45, -0.54], ["O", -1.08, 1.45, 0.54], ["O", 1.11, -0.43, 1.48], ["O", 1.11, 0.43, -1.48], ["Si", 1.64, 1.85, -1.86], ["Si", 1.64, -1.84, 1.86], ["Si", -0.9, 2.39, 1.76], ["Si", -0.9, -2.4, -1.76], ["O", 1.68, 2.92, -0.62], ["O", 1.68, -2.92, 0.62], ["O", -1.77, 1.88, -2.4], ["O", -1.77, -1.88, 2.4], ["O", 0.6, 2.55, 2.4], ["O", 0.6, -2.55, -2.4], ["O", -3.73, 0.7, -1.13], ["O", -3.73, -0.7, 1.13]]}}}, "notes": {"on all the methods": ["Charges from +4 to −2 were calculated, in a supercell of 72 atoms whose images lie 9.8 Å apart. There, at one mean-value k-point, away from Γ, VASP relaxed 41 defect structures with PBEsol, and then, with r²SCAN, the best at each charge that the defect held. A relaxation stops, often at its first step in the second functional, once it is predicted to gain under 4 meV more in the first or 8 meV in the second (16 after its first step), and that gain is counted. One that runs out of steps may have up to 50 meV left. The size correction (after Kumagai and Oba) uses a static permittivity of 4.4 to 4.6 by axis.", "At a charge of +3 it has moved so far that it is really an interstitial beside a vacancy.", "Only the nearest neighbours are listed, so longer bonds may be left out.", "Every value leaves out spin–orbit coupling, which in r²SCAN hardly changes the host's gap.", "The host was relaxed with its symmetry kept. On a coarser k-mesh that both codes took, VASP's gap with the supercell's PAW files differs from our DFT code's in HSE06 by −0.005 eV (−0.1%), and in DD-RSH-CAM by −0.001 eV (+0.0%).", "DD-RSH-CAM's share of exact exchange comes from the electronic permittivity in r²SCAN, and wasn't made self-consistent. Fitted to the screening in the random-phase approximation on r²SCAN's bands, its inverse range is 1.42 Å⁻¹.", "The search can miss a lower structure. In the quickest 59 settled defects of a random sample, twelve further random starting structures at each charge that they held lowered the least energy at some Fermi level by over 0.1 eV in 8, in r²SCAN's first supercell, and by up to 1.3 eV (26% of that gap). This record's search had no such random structures.", "To scale any error here, 0.1 eV is 1.3% of this crystal's gap in HSE06. The tests and other runs of ours that the methods' notes cite mostly used earlier builds of the programs."], "on r²SCAN": ["The band edges are HSE06's, by our DFT code, 7.8 eV apart, with the top placed by VASP. Aligned by the mean electrostatic potential, HSE06's valence-band top lies 0.89 eV below r²SCAN's, and its conduction-band bottom 0.30 eV above r²SCAN's, whose gap is 6.60 eV with the supercell's settings. Unless it is said below, a deep level stays put while those edges move, so its depth changes by that edge's shift.", "The defect's levels aren't settled, since at a charge of 0 a run didn't finish or didn't settle.", "The study goes on without counting those runs of the defect, so none of the numbers below is settled. That leaves no calculated state at a charge of 0, though one there may be stable. It may lie far lower, so any formation energy below may be far too high, and any charge beyond those that were calculated is a guess. As the Fermi level rises through the gap, the defect's charge goes from +3 to −1, then −2. (+3/−1) isn't settled: at a charge of +2, a further electron may well be held like the one before it, but this method can't show by how much. The charge of +3 may not be stable at all, since the state at a charge of 0 may lie lower. (−1/−2) lies 4.12 eV above the valence-band top and 3.67 eV below the conduction-band bottom: its hole traps itself on a single O (one with 1 Mg and 1 Si neighbours). That comes from the closed shell's own orbital, counted from the band edge, which avoids the self-interaction that spreads such a carrier. This level moves with that edge, so HSE06's shift is no part of its depth.", "At a charge of −2, it has 4 O at 1.90 Å, where Si had 4 O at 1.61 Å. At a charge of +3, with one unpaired electron and 67% of the atoms' spin on two O, it has 4 O at 1.92 to 2.05 Å, where Si had 4 O at 1.61 Å (of which 2 O are now 2.98 to 3.08 Å away), and lies 2.3 Å off the site, and one O atom has moved 2.0 Å off its site, and two O have formed a bond of 1.33 Å. At a charge of −1 the defect has the trapped hole. 86% of its orbital is on one O. The O's bond to Si, of 1.55 Å, lengthens by 0.10 Å, and its bond to Mg, of 1.90 Å, lengthens by 0.13 Å.", "Formation energy, not settled: 3.02 eV with the Fermi level in mid-gap (2.68 eV at the valence-band top and −4.55 eV at the conduction-band bottom), under the conditions of growth that favour the defect most, with chemical potentials, counted from the elements at 0 K, of −5.19 eV for Mg and −6.86 eV for Si, in equilibrium with O₂ gas at 1000 K and 1 bar and solid MgSiO₃ from the Materials Project. Where the energy is below zero, the defect would form until it had moved the Fermi level.", "At a charge of −1 the defect can capture an electron from the conduction-band bottom, which frees 3.67 eV. Its luminescence isn't settled, since its levels aren't, so these numbers are only for information. The atoms then move, by 2.1 amu^½ Å in mass-weighted distance, and give 1.41 eV to phonons, so the emission peaks at 2.27 eV. Of that relaxation, 0.42 eV is the correction for the cell's size, mostly for the ions' polarisation beyond it. The motion and its forces are only those within the cell. By the forces that set off that motion, the phonons' mean energy is 90 meV, and so the Huang–Rhys factor is 16. That makes the band 0.84 eV wide at half its height in the cold, and 0.86 eV at 300 K. The two states' parabolas cross 0.91 eV up, which is the classical barrier to capture without light. Any error in HSE06's gap passes into these energies.", "These further numbers aren't settled. States at a charge of +2 and +1 aren't counted, since this method can't put a further, loosely held hole on the same footing as the trapped first one. If they are counted, then by r²SCAN's own states, at +4, +3, +2, +1, −1 and −2, without the trapped one, (+2/+1) lies 0.10 eV inside the valence band, (+3/+1) lies 0.95 eV above the valence-band top, (+1/−1) lies 1.60 eV above the valence-band top and the metastable (+3/+2) lies 2.00 eV above the valence-band top.", "The chemical potentials rest on energies at 0 K in r²SCAN, by our DFT code, of the elements, the host and any competing phases, each relaxed within its symmetry and searched for lower magnetic states in small cells. Those phases were picked from lists of known and predicted crystals by earlier calculations and learned potentials' estimates, so one may have been missed. Unmeasured cells that seem to be only the host with a little of the guest weren't counted."], "on HSE06": ["The defect's levels aren't settled, since at a charge of 0 a run didn't finish or didn't settle. The study goes on without counting those runs of the defect, so none of the numbers below is settled. That leaves no calculated state at a charge of 0, though one there may be stable. It may lie far lower, so any formation energy below may be far too high, and any charge beyond those that were calculated is a guess.", "Our DFT code then relaxed the perfect cell and nine of the defect's structures in HSE06, on the same lattice. The perfect cell's atoms moved by up to 0.01 Å, which gained 0.03 eV, and the defect's structures were given the same moves beforehand. The valence-band top and the gap of 7.82 eV are HSE06's by our DFT code for the crystal's own cell, whose atoms were relaxed likewise, but on a k-mesh and with its symmetry kept. That widened the gap by 0.03 eV.", "At each structure's end our DFT code searched for a lower electronic state, with the net spin free. The atoms were held in that search, so it can miss a state that is lower only once they have moved. For the states that count it found none more than 0.03 eV lower.", "At a charge of +3 the defect was also relaxed from the structure and spin that it has in DD-RSH-CAM, which gave no clearly lower state that it holds tightly. At a charge of +1 the defect was also relaxed from the structure and spin that it has in DD-RSH-CAM, which gave no clearly lower state that it holds tightly.", "As the Fermi level rises through the gap, the defect's charge goes from +3 to +1, then −1, then −2. (+3/+1) lies 1.27 eV above the valence-band top and 6.55 eV below the conduction-band bottom. It takes more than one electron at once (negative U), and there the charge +2 lies 0.15 eV higher. (+1/−1) isn't settled: at a charge of 0, a state that holds its hole may be missing. Whatever that state's energy, the charges +1 and −1 cross 1.46 eV above the valence-band top and 6.36 eV below the conduction-band bottom, so the acceptor level is at least that deep. The charge of +1 may not be stable at all, since the state at a charge of 0 may lie lower. (−1/−2) lies 2.94 eV above the valence-band top and 4.89 eV below the conduction-band bottom.", "Counting from the valence-band top, the study from r²SCAN's energies, in HSE06's gap of 7.79 eV on r²SCAN's structure, has (+3/−1) unsettled at 1.06 eV; (−1/−2) at 4.12 eV. That study's energy at a charge of −1 isn't plain r²SCAN's, whose self-interaction tends to spread a carrier. The trapped hole's energy is taken from its orbital, as calculated in the same structure without that carrier.", "At a charge of −2, it has 4 O at 1.89 Å, where Si had 4 O at 1.61 Å. At a charge of −1, with one unpaired electron and 74% of the atoms' spin on one O, it has 4 O at 1.84 to 2.03 Å, where Si had 4 O at 1.61 Å, and lies 0.4 Å off the site. At a charge of +1, with three unpaired electrons and 82% of the atoms' spin on four O, it has 4 O at 1.88 to 1.94 Å, where Si had 4 O at 1.61 Å. At a charge of +3, with one unpaired electron and 66% of the atoms' spin on one O, it has 4 O at 1.96 to 2.03 Å, where Si had 4 O at 1.61 Å (of which 2 O are now 2.89 to 2.93 Å away), and lies 2.3 Å off the site, and one O atom has moved 2.0 Å off its site, and two O have formed a bond of 1.34 Å.", "The defect's own relaxation in HSE06 gained 0.11 eV at +3, 1.78 eV at +2, 0.12 eV at +1, 0.02 eV at −1 and 0.01 eV at −2. With self-interaction taken out, the study in r²SCAN traps a hole 4.12 eV from the valence-band top, at a charge of −1. Methods can differ by half an eV or more on such a carrier, even on one structure.", "At a charge of −1 the defect can capture an electron from the conduction-band bottom, which frees 4.89 eV. Its luminescence isn't settled, since its levels aren't, so these numbers are only for information. The atoms then move, by 2.1 amu^½ Å in mass-weighted distance, and give 1.42 eV to phonons, so the emission peaks at 3.47 eV. Of that relaxation, 0.42 eV is the correction for the cell's size, mostly for the ions' polarisation beyond it. The motion and its forces are only those within the cell. By the forces that set off that motion, the phonons' mean energy is 93 meV, and so the Huang–Rhys factor is 15. That makes the band 0.86 eV wide at half its height in the cold, and 0.88 eV at 300 K. The two states' parabolas cross 2.1 eV up, which is the classical barrier to capture without light. Any error in HSE06's gap passes into these energies.", "These further numbers aren't settled. A state at a charge of +4 isn't counted, since in the hybrid even the atoms far from the defect moved a long way. If it is counted, then by HSE06's own states, at +4, +3, +2, +1, −1 and −2, (+4/+1) lies 1.32 eV above the valence-band top."], "on DD-RSH-CAM": ["The defect's levels aren't settled, since at a charge of 0 a run didn't finish or didn't settle. The study goes on without counting those runs of the defect, so none of the numbers below is settled. That leaves no calculated state at a charge of 0, though one there may be stable. It may lie far lower, so any formation energy below may be far too high, and any charge beyond those that were calculated is a guess.", "Our DFT code then relaxed the perfect cell and nine of the defect's structures in DD-RSH-CAM, on the same lattice. The perfect cell's atoms moved by up to 0.10 Å, which gained 1.05 eV, and the defect's structures were given the same moves beforehand. The valence-band top and the gap of 10.96 eV are DD-RSH-CAM's by our DFT code for the crystal's own cell, whose atoms were relaxed likewise, but on a k-mesh and with its symmetry kept. That widened the gap by 0.13 eV. DD-RSH-CAM's share of exact exchange falls from 100% at short range to 42% at long range, which is the inverse of the crystal's electronic permittivity, and is half way between at 0.3 Å.", "At each structure's end our DFT code searched for a lower electronic state, with the net spin free. The atoms were held in that search, so it can miss a state that is lower only once they have moved. For the states that count it found none more than 0.03 eV lower.", "At a charge of +3 the defect was also relaxed from the structure and spin that it has in HSE06, which gave no clearly lower state that it holds tightly. At a charge of +1 the defect was also relaxed from the structure and spin that it has in HSE06, which gave no clearly lower state that it holds tightly.", "As the Fermi level rises through the gap, the defect's charge goes from +3 to +1, then −1, then −2. (+3/+1) lies 3.01 eV above the valence-band top and 7.96 eV below the conduction-band bottom. It takes more than one electron at once (negative U), and there the charge +2 lies 0.95 eV higher. (+1/−1) isn't settled: at a charge of 0, a state that holds its hole may be missing. Whatever that state's energy, the charges +1 and −1 cross 3.74 eV above the valence-band top and 7.22 eV below the conduction-band bottom, so the acceptor level is at least that deep. The charge of +1 may not be stable at all, since the state at a charge of 0 may lie lower. (−1/−2) lies 5.30 eV above the valence-band top and 5.66 eV below the conduction-band bottom.", "Counting from the valence-band top, the study from r²SCAN's energies, in HSE06's gap of 7.8 eV, has (+3/−1) unsettled at 1.06 eV; (−1/−2) at 4.12 eV. That puts (−1/−2) 3.67 eV below HSE06's conduction-band bottom. That study's energy at a charge of −1 isn't plain r²SCAN's, whose self-interaction tends to spread a carrier. The trapped hole's energy is taken from its orbital, as calculated in the same structure without that carrier.", "At a charge of −2, it has 4 O at 1.87 Å, where Si had 4 O at 1.59 Å. At a charge of −1, with one unpaired electron and 89% of the atoms' spin on one O, it has 4 O at 1.82 to 2.06 Å, where Si had 4 O at 1.59 Å, and lies 0.4 Å off the site. At a charge of +1, with three unpaired electrons and 88% of the atoms' spin on three O, it has 4 O at 1.78 to 1.96 Å, where Si had 4 O at 1.59 Å. At a charge of +3, with one unpaired electron and 88% of the atoms' spin on one O, it has 4 O at 1.92 to 2.01 Å, where Si had 4 O at 1.59 Å (of which 2 O are now 2.87 Å away), and lies 2.3 Å off the site, and one O atom has moved 2.1 Å off its site, and two O have formed a bond of 1.37 Å.", "The defect's own relaxation in DD-RSH-CAM gained 1.28 eV at +3, 3.45 eV at +2, 0.89 eV at +1, 0.11 eV at −1 and 0.07 eV at −2. With self-interaction taken out, the study in r²SCAN traps a hole 4.12 eV from the valence-band top, at a charge of −1. Methods can differ by half an eV or more on such a carrier, even on one structure.", "At a charge of −1 the defect can capture an electron from the conduction-band bottom, which frees 5.66 eV. Its luminescence isn't settled, since its levels aren't, so these numbers are only for information. The atoms then move, by 2.1 amu^½ Å in mass-weighted distance, and give 1.78 eV to phonons, so the emission peaks at 3.89 eV. Of that relaxation, 0.43 eV is the correction for the cell's size, mostly for the ions' polarisation beyond it. The motion and its forces are only those within the cell. By the forces that set off that motion, the phonons' mean energy is 95 meV, and so the Huang–Rhys factor is 19. That makes the band 0.97 eV wide at half its height in the cold, and 0.99 eV at 300 K. The two states' parabolas cross 2.1 eV up, which is the classical barrier to capture without light. Any error in DD-RSH-CAM's gap passes into these energies.", "These further numbers aren't settled. A state at a charge of +4 isn't counted, since in the hybrid even the atoms far from the defect moved a long way. If it is counted, then by DD-RSH-CAM's own states, at +4, +3, +2, +1, −1 and −2, (+4/+3) lies 2.98 eV above the valence-band top."]}, "run_times": ["HSE06 single point, with a search for lower states, in our DFT code, 2 runs (72 atoms): 12 s each on one H200.", "HSE06 relaxation, with a search for lower states, in our DFT code, 8 runs (72 atoms): 12 to 34 s each on one H200.", "HSE06 band edges of the host in our DFT code (9 atoms): 10 s on 16 vCPUs (AMD EPYC).", "HSE06 relaxation of the host's own cell in our DFT code (9 atoms): 19 s on 8 vCPUs (AMD EPYC).", "HSE06 band edges of the host in our DFT code (9 atoms): 29 s on 8 vCPUs (Intel Xeon).", "HSE06 relaxation, with a search for lower states, in our DFT code, 3 runs (72 atoms): 22 to 27 s each on one H100.", "DD-RSH-CAM single point, with a search for lower states, in our DFT code, 2 runs (72 atoms): 18 to 22 s each on one H200.", "DD-RSH-CAM relaxation, with a search for lower states, in our DFT code, 8 runs (72 atoms): 17 to 66 s each on one H200.", "DD-RSH-CAM band edges of the host in our DFT code (9 atoms): 22 s on 16 vCPUs (AMD EPYC).", "DD-RSH-CAM relaxation of the host's own cell in our DFT code (9 atoms): 56 s on 8 vCPUs (AMD EPYC).", "DD-RSH-CAM band edges of the host in our DFT code (9 atoms): 30 s on 8 vCPUs (AMD EPYC).", "DD-RSH-CAM relaxation, with a search for lower states, in our DFT code, 3 runs (72 atoms): 21 to 44 s each on one H100."]}